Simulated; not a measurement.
{"formula": "C12H16N4Na", "space_group": "C2/c", "property": "relaxed structure and formation energy", "method": {"name": "r²SCAN+rVV10", "program": "dft", "known_error": "On molecular and organic crystals with hydrogen in our tests, none with a Hubbard U, it put 14 formation energies 0.1 eV per atom below their measured enthalpies, and made volumes 5% too small, on average. Its competing phases and elements may have used any of our builds. Put on one zero, their energies agreed within 0.13 meV per atom in nine of ten, but about one magnetic run in fifty ended in another state."}, "notes": ["The formation energy leaves out zero-point energy, which matters with so much hydrogen, and in our tests those of compounds rich in N–H bonds lay 0.06 to 0.19 eV per atom below their measured enthalpies.", "An organic compound can lie far above the hull and still keep, since its bonds change only over high barriers.", "The groups are judged by their atoms' distances, and leave out bonds to metals.", "A label such as C1 counts that element's sites, in the structure's order.", "The formation energy is relative to bcc Na, graphite, N₂ molecules and H₂ molecules.", "Our list of phases has no other structure of this formula, so none was compared.", "Its gap is called direct or indirect in the zone of the magnetic cell, which is twice as large as the crystal's primitive cell and folds its bands.", "r²SCAN+rVV10 can choose the wrong magnetic order, or give one to a crystal that really has none."], "caution": "Some of these results are doubtful; see the notes after them.", "structure": {"cell": {"a": 13.345, "b": 9.553, "c": 10.277, "beta": 112.15}, "sites": [["Na", "4e", 0, 0.1108, 0.25], ["C", "8f", 0.0038, 0.4456, 0.3256], ["C", "8f", 0.1339, 0.18, 0.7009], ["C", "8f", 0.1399, 0.008, 0.0676], ["C", "8f", 0.1888, 0.2635, 0.6408], ["C", "8f", 0.1958, 0.0656, 0.5017], ["C", "8f", 0.222, 0.2094, 0.5338], ["N", "8f", 0.0495, 0.3223, 0.1447], ["N", "8f", 0.1066, 0.0445, 0.6668], ["H", "8f", 0.0288, 0.3132, 0.0393], ["H", "8f", 0.03, 0.4552, 0.655], ["H", "8f", 0.0889, 0.4427, 0.3961], ["H", "8f", 0.1098, 0.223, 0.7829], ["H", "8f", 0.1314, 0.3333, 0.1885], ["H", "8f", 0.1198, 0.1169, 0.0399], ["H", "8f", 0.2077, 0.37, 0.6784], ["H", "8f", 0.2178, 0.0118, 0.4237]], "relaxed_in": "r²SCAN+rVV10", "before_relaxation": {"source": "a measured one from the Crystallography Open Database", "space_group": "C2/c", "cell": {"a": 13.404, "b": 9.771, "c": 10.394, "beta": 109.62}, "sites": [["Na", "4e", 0, 0.1107, 0.25], ["C", "8f", 0.0037, 0.4394, 0.324], ["C", "8f", 0.1338, 0.1744, 0.7008], ["C", "8f", 0.1413, 0.0048, 0.0656], ["C", "8f", 0.188, 0.2581, 0.6413], ["C", "8f", 0.1962, 0.0691, 0.5003], ["C", "8f", 0.2223, 0.2089, 0.5334], ["N", "8f", 0.0491, 0.3193, 0.1442], ["N", "8f", 0.1071, 0.0424, 0.6666], ["H", "8f", 0.0289, 0.3082, 0.0511], ["H", "8f", 0.0297, 0.4764, 0.6563], ["H", "8f", 0.0791, 0.4396, 0.3827], ["H", "8f", 0.1133, 0.2123, 0.7723], ["H", "8f", 0.1213, 0.3315, 0.1776], ["H", "8f", 0.1258, 0.0974, 0.0383], ["H", "8f", 0.203, 0.3498, 0.6721], ["H", "8f", 0.2174, 0.0266, 0.4314]]}}, "values": {"formation_energy_eV_per_atom": -0.093, "energy_above_hull_meV_per_atom": 154, "cohesive_energy_eV_per_atom": 4.64, "band_gap_eV": 0.54, "gap_is_direct": false, "least_direct_gap_eV": 0.56, "density_g_per_cm3": 1.31, "volume_Å3_per_atom": 9.19, "magnetic_order": "antiferromagnetic", "kind_of_order_is_decided_in_this_method": true, "net_moment_μB_per_formula_unit": 0.0, "covalent_groups_of_non_metals_per_formula_unit": {"C2H8N2": 1, "C10H8N2": 1}, "dimensions_of_bonding": 3, "is_polar": false, "nearest_neighbours_Å": {"N–H": 1.01, "C–H": 1.08, "C–N": 1.35, "C–C": 1.37, "Na–N": 2.42}, "neighbours": {"Na": "4 N (2 at 2.42 and 2 at 2.50 Å) and 2 C at 2.93 Å [6 more C at 3.26 to 3.29 Å]", "C1": "2 H at 1.09 and 1.10 Å (107° apart), 1 N at 1.47 Å and 1 C at 1.52 Å (N–C–C 111°)", "C2 and C3": "1 H at 1.09 Å, 1 N at 1.35 Å and 1 C at 1.37 to 1.38 Å (N–C–C 125°)", "C4": "1 H at 1.08 Å and 2 C at 1.38 and 1.43 Å (C–C–C 121°)", "C5": "1 H at 1.08 Å, 2 C at 1.37 and 1.43 Å (C–C–C 121°) and 1 Na at 2.93 Å", "C6": "3 C at 1.43 Å", "N1": "2 H at 1.01 and 1.02 Å (107° apart), 1 C at 1.47 Å and 1 Na at 2.50 Å", "N2": "2 C at 1.35 Å (115° apart) and 1 Na at 2.42 Å", "H1 and H5": "1 N at 1.01 to 1.02 Å", "H2, H3, H4, H6, H7 and H8": "1 C at 1.08 to 1.10 Å"}, "lowest_mixture_of_other_formulas": [{"formula": "NH3", "space_group": "P2_13", "share_of_atoms": 0.364, "formation_energy_eV_per_atom": -0.365, "structure_is_from": "the Materials Project"}, {"formula": "C", "share_of_atoms": 0.295}, {"formula": "CH4", "space_group": "I-43m", "share_of_atoms": 0.265, "formation_energy_eV_per_atom": -0.258, "structure_is_from": "the Materials Project"}, {"formula": "Na2CN2", "space_group": "C2/m", "share_of_atoms": 0.076, "formation_energy_eV_per_atom": -0.607, "structure_is_from": "the Materials Project"}], "energy_above_that_mixture_meV_per_atom": 154}, "measured": ["Measured at 150 K: a = 13.404 Å, b = 9.771 Å, c = 10.394 Å and β = 109.62° (Inorganic Chemistry, 2008; COD 4305771). The relaxed volume is 5.4% smaller. In the measured cell, the relaxed fractional coordinates put every atom but H within 0.07 Å of its measured place, and every H within 0.22 Å. A measured place of H is often rough, above all where it was found with X-rays, which hardly see H and put it too near the atom that it is bonded to."], "notes_on_the_results": {"notes": ["DFT reaches this structure both by itself and after a learned potential has taken the relaxation's first steps. No distortion of lower symmetry was looked for, except any that an order of spins or orbitals brings, so the crystal may be unstable against one.", "The hull is built from a list of measured and predicted phases of these elements, in the same method. Most of those were relaxed by a learned potential and then loosely by DFT, which in a few left the potential's cell as it was. Unlike the crystal, the competing phases and elements weren't searched for opposed orders of spins that no one atom holds, which could lower some of them.", "Its volume ends 5% smaller than in the measured structure from which it began.", "Each spin is spread over several atoms or lies between them. The spin density's absolute value adds up to 1.13 μB per formula unit, and the moments within atomic spheres, without their signs, to 0.36. The state that counts as parallel spins has a net moment of 1.00 μB per formula unit.", "Where a spin is spread over several atoms, as here, the gap in r²SCAN+rVV10 was typically about half of HSE06's in our tests."]}, "run_times": {"relaxation_and_ground_state": ["The learned potential PET-MAD, first guess at the structure, which DFT may not use (66 atoms): 27 s on 4 vCPUs (AMD EPYC).", "r²SCAN+rVV10 single point, 15 runs: from 8 s (66 atoms, 24 k-points, light settings) to 2.5 min (132 atoms, 36 k-points, spin-polarised) on 16 vCPUs, summing to 12 min.", "r²SCAN+rVV10 single point, 12 runs (spin-polarised, light settings): from 14 s (66 atoms, 12 k-points) to 2.8 min (132 atoms, 9 k-points) on 4 vCPUs, summing to 13 min.", "r²SCAN+rVV10 relaxation, 8 runs: from 21 s (66 atoms, 45 k-points, spin-polarised, 2 steps) to 96 s (132 atoms, 36 k-points, spin-polarised, 8 steps) on 16 vCPUs, summing to 6.5 min.", "r²SCAN+rVV10 single point with band energies, 2 runs (132 atoms, 36 k-points, spin-polarised): 71 s (bands at 20 k-points) and 1.9 min (bands at 56 k-points) on 16 vCPUs (Intel Xeon).", "Together these used 6.6 vCPU-hours."]}}